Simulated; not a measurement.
{"formula": "RbNaMnCl4", "space_group": "P2_1/m", "property": "electric field gradients and quadrupole couplings", "method": {"name": "r²SCAN+U+rVV10 (U = 1.7 eV on Mn)", "program": "dft", "known_error": "In our tests on 74 crystals, none a known magnet or with a U, 83 quadrupole couplings lay typically 10% from the measured ones, but small ones can be far off, and in four salts with nearly degenerate d orbitals Fe's Mössbauer splittings were mostly 1.6 to 3 times too large."}, "notes": ["The gradients are for atoms at rest. Vzz is the tensor's principal value of largest size. A coupling is the size of eQVzz/h, for the isotope's tabulated quadrupole moment Q (Stone, IAEA, INDC(NDS)-0833, 2021). A site's number counts its element's sites in the structure's order.", "The gradients are those of the magnetic state, whose order, uneven filling of the orbitals or slight distortion can give a site a gradient or an asymmetry that the structure's symmetry forbids. Where it makes a site's atoms differ, the largest is given. An NQR line leaves out the hyperfine field of that order, which would split it.", "The remaining notes are on the crystal's structure and ground state.", "In our tests on five chlorides and bromides, the gap in r²SCAN with a U was up to 1.5 eV too narrow.", "r²SCAN+U+rVV10 can choose the wrong magnetic order, or give one to a crystal that really has none."], "caution": "Some of these results are doubtful; see the notes after them.", "values": {"sites": {"Rb": {"Vzz_1e21_V_per_m2": -3.28, "asymmetry": 0.14, "isotope": "87Rb", "quadrupole_coupling_size_MHz": 10.6, "highest_NQR_line_MHz": 5.31}, "Na": {"Vzz_1e21_V_per_m2": -0.6, "asymmetry": 0.17, "isotope": "23Na", "quadrupole_coupling_size_MHz": 1.51, "highest_NQR_line_MHz": 0.76}, "Mn": {"Vzz_1e21_V_per_m2": 2.15, "asymmetry": 0.88, "isotope": "55Mn", "quadrupole_coupling_size_MHz": 17.1, "highest_NQR_line_MHz": 4.62}, "Cl1": {"Vzz_1e21_V_per_m2": 6.4, "asymmetry": 0.19, "Vzz_axis": "towards a neighbouring Mn", "isotope": "35Cl", "quadrupole_coupling_size_MHz": 12.6, "highest_NQR_line_MHz": 6.35}, "Cl2": {"Vzz_1e21_V_per_m2": 5.92, "asymmetry": 0.17, "Vzz_axis": "towards a neighbouring Mn", "isotope": "35Cl", "quadrupole_coupling_size_MHz": 11.7, "highest_NQR_line_MHz": 5.88}, "Cl3": {"Vzz_1e21_V_per_m2": 4.61, "asymmetry": 0.29, "Vzz_axis": "towards a neighbouring Mn", "isotope": "35Cl", "quadrupole_coupling_size_MHz": 9.1, "highest_NQR_line_MHz": 4.61}}}, "structure": {"cell": {"a": 6.776, "b": 6.932, "c": 8.673, "beta": 107.19}, "sites": [["Rb", "2e", 0.239, 0.25, 0.0523], ["Na", "2e", 0.2127, 0.25, 0.5527], ["Mn", "2e", 0.7618, 0.25, 0.6671], ["Cl", "2e", 0.5264, 0.25, 0.4099], ["Cl", "2e", 0.5819, 0.25, 0.8608], ["Cl", "4f", -0.0072, 0.496, 0.2843]], "relaxed_in": "r²SCAN+U+rVV10 (U = 1.7 eV on Mn)", "starting_structure": "a calculated one from the Alexandria database"}, "ground_state": {"method": "r²SCAN+U+rVV10", "program": "dft", "energy_above_hull_meV_per_atom": 78, "magnetic_order": "antiferromagnetic"}, "notes_on_the_results": {"notes": ["By Löwdin's projections, Cl1's p orbital along the axis of Vzz holds 1.83 electrons, and the two across it 1.94 each on average; Cl2's p orbital along the axis of Vzz holds 1.84 electrons, and the two across it 1.94 each on average; Cl3's p orbital along the axis of Vzz holds 1.85 electrons, and the two across it 1.93 each on average. These counts move charge from anions to cations, so they compare only between sites with like neighbours, and to about 0.03 electron. In our tests an imbalance of under 0.2 electron followed the gradient poorly.", "Where the asymmetry is near 1, Vzz's sign and axis say little."]}, "run_times": {"this_property": ["r²SCAN+U+rVV10 single point with electric field gradients (14 atoms, 96 k-points, spin-polarised): 58 s on 16 vCPUs (Intel Xeon).", "r²SCAN+U+rVV10 single point (14 atoms, 96 k-points, spin-polarised): 54 s on 16 vCPUs (Intel Xeon).", "Together these used 30 vCPU-minutes."]}}